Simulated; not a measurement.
{"property": "adsorption energy", "adsorbate": "O2", "adsorbate_name": "oxygen", "adsorbate_formula": "O2", "surface": "TiN(111), with a full layer of O in the places of the next N", "series": ["Adsorption of light diatomic gases on TiN(111), with a full layer of O in the places of the next N, changing the molecule", "Adsorption of oxidants on TiN(111), with a full layer of O in the places of the next N, changing the oxidant", "Adsorption of O2 on TiN(111), changing how the surface is ended"], "definition": "The energy of the slab with one adsorbate, less those of the relaxed clean slab and the free adsorbate, so that a negative one means binding. It has no zero-point, thermal or spin–orbit term.", "method": "Plane-wave PAW DFT, with a dipole correction and Gaussian smearing of 0.2 eV, extrapolated to none. r²SCAN+rVV10 relaxed the slabs at a cutoff of 570 eV with a shifted 2×2 mesh, and their energies are single points with a shifted 3×3 mesh. rev-vdW-DF2, vdW-DF2 and RPBE each relaxed the lowest structure and its references again, with no search of its own (so a looser form may be lower in it) and with the slab scaled to its own lattice, at 510 eV (570 for vdW-DF2). The free adsorbate is in a box, at Γ with 0.01 eV of smearing. The DFT code's cutoffs are the middle of a smooth edge, and its single points have its search for lower electronic states. The slab's runs have no spin, and that with the adsorbate was tested for a magnetic state.", "slab": "The slab was cut from the bulk crystal, with 7 atomic layers, of which 4 are Ti. The lowest 3 are held at the bulk's places. A held layer of O covers its back. Its cell has 48 Ti, 36 N and 24 O, and one adsorbate on one side, which is 1.08 per nm².", "search": "The learned potential PET-MAD with D3 and another learned potential proposed poses from 208 starts and 24 further moves. DFT took a few steps in 11 trials, and went on to relax 4. The search was for the whole molecule, and didn't look for its reactions, whose products may lie much lower. Starts were put in contact, so a barrier may lie between the gas and a structure here.", "known_errors": "This sort of face wasn't checked against measurements. On others r²SCAN+rVV10 mostly bound small adsorbates too strongly, with mean errors of 23% for atoms, radicals and CO on bare metals, 31% for other molecules there and 41% on bare conducting compounds. Against the RPA on its own structures, on Cu, Ru, Mo and TiN, r²SCAN+rVV10 bound molecules more strongly by 0.42 eV on average (44%, in 38 cases), and atoms and radicals by 0.45 eV (12%, in 17). rev-vdW-DF2 did so by 21% and 13%. In 70 random cases, two searches that were at least as thorough as this one differed by over 0.05 eV in five (by up to 1.2 eV, or about 50%), and in a sixth only one of them found a minimum with the molecule whole. So a lower structure is missed in a few per cent or more. In 25 cases, 1.3 to 2 times the area moved the energy by 0.02 eV on average (1%), and 0.19 at most. On ten metallic faces two more held layers moved CO's and O's energies by 0.06 eV on average (2%), and by 0.13 at most.", "notes": ["The full, ordered layer is an idealised ending."], "adsorption_energy_eV": {"r²SCAN+rVV10": -2.19, "rev-vdW-DF2": -2.08, "vdW-DF2": -3.04, "RPBE": -2.0}, "agreement": "The 4 functionals agree on the sign. They span 1.04 eV, or 47% of r²SCAN+rVV10's value.", "lower_product_from_another_start": {"about": "So in r²SCAN+rVV10 the whole adsorbate is at best metastable. The barrier to this wasn't calculated and may be high, and other products may lie lower.", "binding": "It is split into 2 × O (bonded to the surface's Ti). Within the adsorbate 1 O–O bond opened. Within the slab 6 Ti–N and 2 Ti–O bonds opened.", "energy_from_the_same_zero_eV": {"r²SCAN+rVV10": -4.49, "rev-vdW-DF2": -4.09, "vdW-DF2": -6.11, "RPBE": -4.29}}, "in_r²SCAN+rVV10": {"geometry": {"about": "A bond here is a distance within 0.4 Å of the sum of two covalent radii, or 0.3 Å with H.", "binding": "2 of its O are each bonded to 1 Ti of the surface. Within the slab 3 Ti–N bonds opened.", "bonds_to_the_surface": {"adsorbate O to surface Ti (which had 3 N and 3 O among its neighbours)": {"ang": [1.79, 1.81], "bond_index_ICOBI": [1.12, 1.0]}}, "height_of_its_lowest_O_over_the_outermost_O_ang": 2.54, "its_most_changed_bonds_free_and_adsorbed_ang": {"O–O": [[1.205, 1.448]]}, "largest_move_in_the_slab_but_for_H_ang": {"Ti": 1.9}, "shortest_distance_to_its_periodic_images_ang": 8.91}, "parts_of_the_energy_eV": {"straining_the_slab": 2.68, "straining_the_adsorbate": 1.37, "joining_the_two_in_those_shapes": -6.24}, "rVV10's_term_within_the_whole_eV": 0.01, "bader_charges_e": {"net_on_the_adsorbate's_atoms": -0.93, "at_its_closest_bonds_before_and_after": {"adsorbate O": [0.0, -0.47], "surface Ti (which had 3 N and 3 O among its neighbours)": [2.09, 2.21]}}, "dipole_of_the_free_adsorbate_debye": 0.0, "work_function_clean_and_covered_eV": [5.64, 6.16], "d_band_centre_of_the_clean_site_from_the_fermi_level_eV": {"Ti": 0.69}, "moments_muB": {"free_adsorbate": 2.0, "clean_slab": 0.0, "slab_with_the_adsorbate": 0.0, "of_which_on_the_adsorbate_by_hirshfeld": 0.0}, "vibrations": {"about": "Harmonic and unscaled. The slab is fixed but for atoms bonded to the adsorbate (unless 6.5 or more times as heavy as their partner), so some modes are partly the slab's. The zero-point change is with all of it fixed. The adsorbed list has only modes with over 12% of their kinetic energy on the adsorbate. Modes against the surface are rough, and those under 100 cm⁻¹ aren't listed.", "free_per_cm": [1627], "adsorbed_per_cm": [980, 694, 626, 258, 198, 148, 102], "change_of_zero_point_energy_on_adsorption_eV": 0.05}, "structure": {"about": "In Å, from the slab's nearest atom, with z along the outward normal.", "cell_ang": [[10.347, 0.0, 0.0], [-5.174, 8.961, 0.0], [0.0, 0.0, 26.0]], "adsorbate": ["O 0.27 0.48 1.71", "O -0.45 -0.77 1.58"], "nearest_atoms_of_the_slab": ["Ti 0.00 0.00 0.00", "O -0.92 -1.60 -0.92", "O 1.71 -0.12 -0.87", "O -0.96 1.42 -0.87", "O 1.66 2.88 -0.97", "O -3.51 -0.11 -0.98", "O 1.66 -3.10 -0.98", "Ti -0.05 -2.98 -1.92", "Ti -2.56 -1.54 -1.92", "Ti -0.05 2.81 -1.96", "N 0.83 1.44 -3.19", "N -1.86 -0.11 -3.19", "N 0.84 -1.66 -3.19"]}}, "as_the_other_functionals_relaxed_it": {"rev-vdW-DF2": {"lattice_longer_by_percent": 0.1, "bond_from_its_O_to_Ti_ang": 1.8}, "vdW-DF2": {"lattice_longer_by_percent": 2.5, "bond_from_its_O_to_Ti_ang": 1.83}, "RPBE": {"lattice_longer_by_percent": 1.2, "bond_from_its_O_to_Ti_ang": 1.81}}, "orbital_levels_from_the_vacuum_eV": {"about": "An empty level within 1.2 eV of the vacuum is left out.", "r²SCAN+rVV10": {"free_adsorbate": {"highest_filled": -7.38, "lowest_empty": -3.94}}}, "runs_below": "They are those on the slab with its adsorbate, and any that ran out of memory. The references' had like inputs, and are left out with their warnings. The first steps were stopped after six on purpose, which the DFT code can call a failure.", "run_times": ["relaxations with a learned potential, and not DFT (110 atoms): 21 s on one shared H100.", "search for poses with the learned potential PET-MAD-S 1.6.0 and D3 (110 atoms): 988 s on 16 vCPUs (AMD EPYC).", "r²SCAN+rVV10 first steps from several poses in the DFT code, 3 runs (110 atoms): 1,015 to 1,732 s each on 8 vCPUs (AMD EPYC).", "r²SCAN+rVV10 relaxation, 2 runs (110 atoms): 506 to 695 s each on 8 vCPUs (AMD EPYC).", "r²SCAN+rVV10 forces at displaced structures, for vibrations, in the DFT code (110 atoms): 1,024 s on 8 vCPUs (AMD EPYC).", "r²SCAN+rVV10 single point (110 atoms): 891 s on 16 vCPUs (AMD EPYC).", "r²SCAN+rVV10 single point (110 atoms): 521 s on 8 vCPUs (AMD EPYC).", "rev-vdW-DF2 relaxation, 2 runs (110 atoms): 137 to 158 s each on 8 vCPUs (AMD EPYC).", "rev-vdW-DF2 single point, 2 runs (110 atoms): 78 to 236 s each on 8 vCPUs (AMD EPYC, Intel Xeon).", "vdW-DF2 relaxation, 2 runs (110 atoms): 177 to 194 s each on 8 vCPUs (AMD EPYC, Intel Xeon).", "vdW-DF2 single point, 2 runs (110 atoms): 136 to 152 s each on 8 vCPUs (AMD EPYC).", "RPBE relaxation, 2 runs (110 atoms): 130 to 153 s each on 8 vCPUs (AMD EPYC).", "RPBE single point, 2 runs (110 atoms): 73 to 125 s each on 8 vCPUs (AMD EPYC, Intel Xeon)."]}